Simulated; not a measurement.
{"formula": "Ca2PtIn", "space_group": "Amm2", "property": "Bader charges", "method": {"name": "r²SCAN, with Bader's analysis of the density", "program": "our DFT code", "known_error": "In our tests on over 100 crystals, our DFT code's and VASP's mean charges of an element differed by 0.01 e in the median, and by about 0.3 e at most, in perchlorates, where our DFT code's match a calculation with all the electrons."}, "notes": ["A Bader charge is not an oxidation state: in a salt it's usually smaller, and in an alloy it also counts how the atoms share the space.", "Our own script averages the atoms' charges, and gives any maximum of the density on a bond between two like atoms of a non-metal or metalloid to those atoms.", "Electrons between the atoms, as in an electride, count as an atom's unless the density has a maximum there.", "The values leave out spin–orbit coupling."], "structure": {"cell": {"a": 4.46, "b": 4.295, "c": 11.178}, "sites": [["Ca", "2a", 0, 0, 0], ["Ca", "2b", 0.5, 0, 0.2922], ["Pt", "2a", 0, 0, 0.7211], ["In", "2b", 0.5, 0, 0.5848]], "relaxed_in": "r²SCAN", "starting_structure": "a calculated one from the Alexandria database"}, "values": {"mean_charges_e": {"Ca": 1.36, "Pt": -1.87, "In": -0.86}, "mean_basin_volumes_Å3": {"Ca": 15.7, "Pt": 39.5, "In": 36.3}}, "ground_state": {"method": "r²SCAN", "program": "our DFT code", "energy_above_hull_meV_per_atom": 104, "magnetic_order": "none"}, "run_times": {"this_property": ["Our DFT code, r²SCAN single point with Bader charges (4 atoms, 1,944 k-points): 74 s on 4 vCPUs (Intel Xeon)."]}}